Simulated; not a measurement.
{"formula": "Rb2SrSn2S4", "space_group": "C2/m", "property": "refractive index and optical absorption", "method": {"name": "r²SCAN+rVV10 by independent particles, moved to HSE06's gap, without excitons, local fields, phonons or spin–orbit coupling", "program": "dft", "known_error": "In our tests on 54 crystals with direct gaps over 1.2 eV, it missed the refractive index measured below the gap by 3% on average, while Abbe numbers were about a quarter too high, and absorption near the edge was often only half the measured."}, "notes": ["The onsets share the error of HSE06's gap. In our tests on 150 semiconductors to which it gave 1 to 4 eV, HSE06 missed the measured gap by 0.3 eV on average, and was up to about 1 eV too narrow in ionic ones."], "caution": "The crystal's structure or ground state is in some doubt; see the notes after the results.", "structure": {"cell": {"a": 17.508, "b": 4.085, "c": 8.462, "beta": 118.15}, "sites": [["Rb", "4i", 0.114, 0, 0.539], ["Sr", "2a", 0, 0, 0], ["Sn", "4i", 0.3044, 0, 0.9446], ["S", "4i", 0.1868, 0, 0.2468], ["S", "4i", 0.4542, 0, 0.2034]], "relaxed_in": "r²SCAN+rVV10", "starting_structure": "a calculated one from the Alexandria database"}, "values": {"refractive_index_at_long_wavelengths": 2.54, "electronic_permittivity": 6.47, "refractive_index_at_589_nm": 3.01, "refractive_index_at_589_nm_by_polarisation": {"at 28° from a": 2.21, "at 57° from c": 2.44, "along b": 4.09}, "birefringence_at_long_wavelengths": 0.533, "birefringence_at_589_nm": 1.884, "abbe_number": null, "onset_of_direct_absorption_at_1_per_μm_eV": 1.51, "onset_above_band_gap_eV": 0.14, "onset_of_direct_absorption_at_10_per_μm_eV": 2.2, "direct_absorption_at_589_nm_per_μm": 8.6, "efficiency_of_an_ideal_solar_cell_0.5_μm_thick_by_direct_absorption_percent": 27.5}, "ground_state": {"method": "r²SCAN+rVV10", "program": "dft", "energy_above_hull_meV_per_atom": 36, "magnetic_order": "none"}, "notes_on_the_results": {"notes": ["Every transition is moved up by 0.28 eV, which makes the least direct gap 1.46 eV, as in HSE06. The band gap in HSE06 is 1.37 eV, and without phonons nothing is absorbed between the two.", "The transition across r²SCAN+rVV10's least direct gap, at Γ, is weak: its Kane energy 2|p|²/m is 0.53 eV, as a mean over polarisations. The first transition at that point whose mean Kane energy is 1 eV or more lies 1.57 eV higher.", "Some polarisation reaches 1 per μm at 1.47 eV, and at 3.17 eV all of them do, a spread of 1.70 eV. The first polarisation lies at 29° from a and the last at 58° from c, 89° apart.", "Up to 8 eV, the mean ε₂, smoothed by 0.1 eV, has peaks of 6.6 at 2.5 eV, 7.5 at 4.7 eV, 7.0 at 5.8 eV and 5.0 at 7.2 eV.", "Light of 589 nm lies above the direct gap, so the index there is the real part of a complex one, which we haven't tested and which can change fast with the wavelength. The mean index doesn't rise from 656 nm to 486, where it is 3.06 and 2.69, so it has no Abbe number.", "Sunlight (AM1.5G) offers 33.9 mA/cm² above the band gap of 1.37 eV, of which a film 500 nm thick on a mirror, with no reflection at its front, absorbs 27.9 by direct transitions. With only the radiative loss of a perfect absorber with that gap, a film's efficiency would be 27.5%.", "The remaining notes are on the crystal's structure and ground state.", "At its size, the gap in r²SCAN+rVV10 is typically 20 to 40% too narrow, by our tests, and can be under half the real one."]}, "run_times": {"this_property": ["HSE06 single point with band energies (9 atoms, 80 k-points, bands at 3 k-points): 33 s on 16 vCPUs (Intel Xeon).", "r²SCAN+rVV10 single point with independent-particle optics (9 atoms, 64 k-points, 32-point k-mesh for the optics, 93 bands, k·p interpolation between the k-points): 65 s on 4 vCPUs (Intel Xeon).", "r²SCAN+rVV10 single point with independent-particle optics (9 atoms, 64 k-points, 1 k-point for the optics, 20 empty bands): 50 s on 4 vCPUs (Intel Xeon).", "Together these used 16 vCPU-minutes."]}}